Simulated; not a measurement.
{"formula": "ZrS3", "space_group": "P2_1/m", "property": "surface energy and band edges", "of": {"face": "(1 0 1)", "termination": "S, with S at 0.16 Å and ZrS at 1.28 Å beneath it as cut"}, "method": {"name": "r²SCAN+rVV10 on a slab, with HSE06 for the band edges that are marked so", "program": "dft", "known_error": "In our tests on ten faces, ionisation energies were on average 0.4 eV off in HSE06 and 0.8 in r²SCAN, and up to 1.1 and 1.7 too low (MgO), and seven faces' affinities 0.3 and 0.4 eV off on average, and up to 0.9 and 1.2; the surface energy is untested."}, "notes": ["Layers, chains or molecules can stay where the learned potential left them, with forces under the limit, so the outer atoms' moves are unsure.", "The cut breaks 5.0 Zr–S (2.72 Å) bonds per nm², for the two new faces together.", "The slab is bare and stoichiometric. A learned potential (PET-OMat) chose its cut and starting positions, from which r²SCAN+rVV10 relaxed it, with its middle held. A reconstruction may have been missed.", "The remaining notes are on the crystal's structure and ground state.", "The gap in r²SCAN+rVV10 is typically 20 to 30% too narrow, by our tests."], "structure": {"cell": {"a": 5.147, "b": 3.637, "c": 9.014, "beta": 97.38}, "sites": [["Zr", "2e", 0.2153, 0.25, 0.3453], ["S", "2e", 0.0274, 0.25, 0.8284], ["S", "2e", 0.626, 0.25, 0.8316], ["S", "2e", 0.7375, 0.25, 0.4456]], "relaxed_in": "r²SCAN+rVV10", "starting_structure": "a calculated one from the Materials Project", "slab": {"atoms": 40, "thickness_A": 21.0, "surface_cell": {"a": 3.64, "b": 10.94, "gamma": 90.0}}}, "values": {"surface_energy_J_per_m2": 0.41, "ionisation_energy_eV": 6.08, "electron_affinity_eV": 4.64, "ionisation_energy_hse06_eV": 6.4, "electron_affinity_hse06_eV": 4.42, "gap_at_face_eV": 1.44, "tensile_surface_stress_averaged_over_directions_N_per_m": 0.2, "outer_atoms_move_out_from_slab_middle_A": {"S": 0.04}}, "ground_state": {"method": "r²SCAN+rVV10", "program": "dft", "energy_above_hull_meV_per_atom": 0, "magnetic_order": "none"}, "notes_on_the_results": {"notes": ["Another cut of this face gives 0.46 J/m²."]}, "run_times": {"this_property": ["The learned potential PET-OMat, first guess at the structure, which DFT may not use (8 atoms): 8 s on 4 vCPUs (AMD EPYC).", "The learned potential PET-OMat, screening and relaxations of candidate slabs, 3 runs (at most 128 atoms): from 48 s (1 face) to 2.7 min (13 faces) on 16 vCPUs (AMD EPYC), summing to 4.5 min.", "r²SCAN+rVV10 relaxation in a fixed cell, 8 runs (cell with vacuum): from 29 s (24 atoms, 20 k-points, 2 steps) to 4.7 min (32 atoms, 10 k-points, 8 steps) on 16 vCPUs (AMD EPYC), summing to 16 min.", "r²SCAN+rVV10 single point, 9 runs: from 5 s (8 atoms, 72 k-points) to 99 s (32 atoms, 4 k-points, cell with vacuum) on 4 vCPUs (AMD EPYC), summing to 5.3 min.", "r²SCAN+rVV10 single point, 6 runs (cell with vacuum): from 15 s (24 atoms, 24 k-points) to 51 s (48 atoms, 12 k-points) on 16 vCPUs (AMD EPYC), summing to 3.0 min.", "r²SCAN+rVV10 single point with band energies, 4 runs (cell with vacuum): from 25 s (24 atoms, 24 k-points, bands at 33 k-points) to 1.9 min (48 atoms, 12 k-points, bands at 21 k-points) on 16 vCPUs (AMD EPYC), summing to 4.5 min.", "r²SCAN+rVV10 single point with band energies, 2 runs (8 atoms, bands at 1 k-point): 8 s (50 k-points) and 11 s (96 k-points) on 4 vCPUs (AMD EPYC).", "HSE06 single point with band energies (8 atoms, 96 k-points, bands at 3 k-points): 45 s on 16 vCPUs (AMD EPYC).", "HSE06 single point, 4 runs (cell with vacuum): from 49 s (16 atoms, 12 k-points) to 4.8 min (24 atoms, 8 k-points) on 16 vCPUs (AMD EPYC), summing to 14 min.", "Together these used 12 vCPU-hours.", "These runs were for 4 cuts of its faces together."]}}